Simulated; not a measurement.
{"fragment": "Zr(C2H4)I3", "formula": "ZrC2H4I3", "face": "D0₂₃-ZrAl₃(110)", "about": "Part of a network of reactions for the thermal atomic layer deposition of ZrAl3 on itself. The slab was cut from the crystal at rev-vdW-DF2's lattice (a = 4.007, c = 17.296 Å), and is 8.6 Å thick, with its lowest 57% of atoms held and Al outermost. In rev-vdW-DF2 it had the lowest surface energy of 26 endings of 5 low-index faces that aren't polar, each in its smallest cell, at chemical potentials midway between those of the film's equilibria with its two neighbouring solids. In rev-vdW-DF2's tests of this slab with Cl, CO and an adatom, a finer k-mesh than the energies' moved an energy of adsorption by up to 0.03 eV (1.9%), a wider cell (where the site was the same) by 0.01 eV (0.7%), and more held layers by 0.05 eV (3.6%), where the percentages are of those energies' mean size. The film is taken to be this form of the crystal, though it may grow in another, or be amorphous.", "method": "Plane-wave PAW DFT. rev-vdW-DF2 made the structures and vibrations, from starts that learned potentials proposed, and r²SCAN+rVV10, optB88-vdW and RPBE are single points on those structures. optB88-vdW is close kin to rev-vdW-DF2, so their agreement shows little, and RPBE has no dispersion, so it binds large fragments too weakly. A star marks what is adsorbed. Each fragment is alone in its cell on a clean face, where a film that grows is crowded and rough. Energies are electronic, with no zero-point energy unless they say so. The slab is Al66Zr18, with its lowest 48 atoms held, in a cell of 1.47 nm² by 25 Å, with a dipole correction. Its k-mesh is 2×2 shifted for structures and 3×3 shifted for energies, which are extrapolated from a Gaussian smearing of 0.2 eV. Each energy had a search for lower electronic states. rev-vdW-DF2's also tested for a magnet, and the other methods have spin only where it found one. Free molecules and solids were relaxed in rev-vdW-DF2 too, in cells and meshes of their own, and each method has one cutoff for them and the slab. Atoms count as bonded within 1.22 times the sum of their covalent radii plus 0.1 Å, and hollows of different stacking aren't told apart. Wavenumbers are with the slab held still, so by the reduced mass the stretch of a bond to one of its atoms is too low, by up to about half where that atom is much the lighter.", "search": "The learned potential PET-MAD relaxed 112 starts, which were made by docking it at random sites. It then tried 96 changes to the lowest. Another learned potential relaxed 144 more starts. DFT relaxed 5 of the proposed structures.", "known_errors": ["Against 9 binding energies of H, O and small molecules on Ru, Rh and Ir, derived from measurements, the mean absolute error was 0.33 eV (29% of the mean size) in rev-vdW-DF2, 0.49 (43%) in r²SCAN+rVV10, 0.33 (29%) in optB88-vdW and 0.29 (25%) in RPBE. In rev-vdW-DF2, all of them were too strong. RPBE's error is mostly that of NH₃ and two alkanes, which it binds too weakly or not at all. In rev-vdW-DF2, 7 differences between them of over 0.2 eV (0.61 on average) were 25% off, and 100% had the right sign. So rev-vdW-DF2 missed our pass mark (0.2 eV and 25%, with differences under 50% off and 85% right in sign). Trends between faces are barely tested. No measured case had a halogen, a precursor or a large ligand, or was on Mo or a compound.", "In all 26 whole reactions that were checked against tabulated enthalpies (of metal halides, carbonyls and RuO₄), all four methods put the way from the gaseous precursor to the film too far uphill, by a mean 1.6 to 1.9 eV a molecule (47% to 57% of the mean size). Their spread doesn't show this error, and how it's shared among the steps is unknown.", "A random 75 early fragments were searched again, about three times as hard and from another seed. In rev-vdW-DF2 that found a state over 0.1 eV lower (3% of a mean formation energy) in 6 of them, by at most 0.8 eV. The larger ones among them had had about 50 to 65 starts on PET-MAD, where later ones have 112."], "first_starts_that_became_something_else_on_PET-MAD": {"Zr(C2H4)I2* + I*": 7}, "formation_energy_eV": {"reaction": "Zr(solid) + 2 CH4(g) + 3 HI(g) → Zr(C2H4)I3* + 3.5 H2(g)", "rev-vdW-DF2": -4.83, "r²SCAN+rVV10": -5.12, "optB88-vdW": -5.04, "RPBE": -3.02, "range": "2.10 eV, 47% of their mean size (0.29 eV without RPBE)", "signs": "agree"}, "in_rev-vdW-DF2": {"bonded": "Zr to 4 Al and 1 Zr; C to 1 Al (×2); I to 1 Al (×3)", "bonds_to_the_slab_Å": {"Zr1–Al(s)": [2.86, 3.14, 3.17, 3.3], "Zr1–Zr(s)": [3.04], "C2–Al(s)": [2.04], "C5–Al(s)": [2.11], "I8–Al(s)": [2.8], "I9–Al(s)": [2.77], "I10–Al(s)": [2.93]}, "own_bonds_Å": {"Zr1–C5": 2.54, "C2–C5": 1.54, "Zr1–H7": 2.25, "Zr1–I8": 2.95, "Zr1–I9": 2.93, "Zr1–I10": 2.87}, "bader_charge_e": -1.87, "bader_charges_e": {"Zr1": 1.32, "C2": -0.62, "C5": -0.69, "I8": -0.64, "I9": -0.62, "I10": -0.58}, "work_function_eV": {"clean": 4.21, "with_it": 4.24}, "d_band_centre_of_the_bonded_atoms_when_clean_eV": 1.24, "largest_move_of_a_slab_atom_Å": 0.19, "poses_and_their_eV_above_it_on_the_structures_mesh": [["Zr to 4 Al and 1 Zr; C to 1 Al (×2); I to 1 Al (×3)", 0.0], ["Zr to 4 Al and 1 Zr; C to 1 Al (×2); I to 1 Al (×3)", 0.12], ["Zr to 4 Al and 1 Zr; C to 1 Al; I to 1 Al (×2); I to 2 Al", 0.28], ["Zr to 5 Al; C to 1 Al (×2); I to 1 Al (×3)", 0.38]], "structure_Å": "Zr1 0.00 0.00 1.59; C2 0.93 3.55 1.97; H3 1.91 3.09 2.22; H4 0.75 4.36 2.69; C5 -0.18 2.49 2.06; H6 -1.14 2.95 2.36; H7 0.02 1.80 2.94; I8 0.10 -2.76 2.61; I9 -2.69 0.04 2.75; I10 2.71 0.19 2.53; Zr(s) -0.20 -0.14 -1.44; Al(s) -0.79 2.28 0.05; Al(s) -2.72 0.34 -0.01; Al(s) 2.45 -0.68 -0.26; Al(s) 0.38 -2.76 -0.17; Al(s) 1.34 4.41 0.16"}, "run_times": ["a search for a fragment's poses with the learned potential PET-MAD (94 atoms): 872 s on 16 vCPUs (Intel Xeon).", "relaxations with a learned potential, and not DFT (94 atoms): 29 s on one shared H100.", "rev-vdW-DF2 relaxation of a slab, 6 runs (84 to 94 atoms): 34 to 237 s each on 16 vCPUs (AMD EPYC, Intel Xeon).", "rev-vdW-DF2 single point on a slab, with a search for lower electronic states, 3 runs (84 to 94 atoms): 63 to 272 s each on 16 vCPUs (AMD EPYC, Intel Xeon).", "r²SCAN+rVV10 single point on a slab, with a search for lower electronic states, 2 runs (84 to 94 atoms): 99 to 185 s each on 16 vCPUs (AMD EPYC, Intel Xeon).", "optB88-vdW single point on a slab, with a search for lower electronic states, 2 runs (84 to 94 atoms): 56 to 101 s each on 16 vCPUs (AMD EPYC, Intel Xeon).", "RPBE single point on a slab, with a search for lower electronic states, 2 runs (84 to 94 atoms): 31 to 105 s each on 16 vCPUs (AMD EPYC, Intel Xeon).", "rev-vdW-DF2 force constants of an adsorbate by finite differences in the DFT code, 2 runs (94 atoms): 356 to 379 s each on 16 vCPUs (AMD EPYC)."]}